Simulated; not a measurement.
{"formula": "Ca3ScRhO6", "space_group": "R-3c", "property": "large polarons", "method": {"name": "r²SCAN, by Fröhlich's model and Feynman's solution of it, from the band masses, the Born charges and the vibrations at Γ", "program": "dft", "known_error": "In our tests on six simple semiconductors and halides, the electrons' coupling lay within 20% of the value that follows from measurements in five (listed by Devreese, arXiv:cond-mat/0004497) and was half of it in CuCl (whose measured phonon we took from memory), and holes, edges of d or f bands and compounds of Pb, Bi or Po weren't tested."}, "notes": ["Masses are in electron masses, at the polar phonons' energy from each band edge, and α is the Fröhlich coupling. The model leaves out short-range forces, which can trap a carrier whatever its α.", "Here k is in the reciprocal vectors of the cell that is given.", "The remaining notes are on the crystal's structure and ground state.", "In our tests on compounds of Rh, Ir, Pd, Pt or Au with oxygen or a halogen, the gap in r²SCAN was typically 30 to 50% narrower than HSE06's, which may itself be too wide."], "values": {"electron_frohlich_coupling": 5.79, "electron_polaron_binding_meV": null, "electron_polaron_mass_m_e": null, "hole_frohlich_coupling": 3.19, "hole_polaron_binding_meV": 205, "hole_polaron_mass_m_e": null, "mean_longitudinal_polar_phonon_meV": 62}, "structure": {"cell": {"a": 9.237, "c": 10.813}, "sites": [["Ca", "18e", 0.3682, 0, 0.25], ["Sc", "6a", 0, 0, 0.25], ["Rh", "6b", 0, 0, 0], ["O", "36f", 0.0227, 0.1821, 0.382]], "relaxed_in": "r²SCAN", "starting_structure": "a guess, made by putting other elements into another crystal's structure, and relaxing or resizing it with learned potentials"}, "ground_state": {"method": "r²SCAN", "program": "dft", "energy_above_hull_meV_per_atom": 0, "magnetic_order": "none"}, "notes_on_the_results": {"notes": ["ε∞ is 4.60 and ε₀ is 15.2, and 1/ε∞ − 1/ε₀, as a mean over directions, is 0.152. The longitudinal polar modes that screen most lie between 35 and 84 meV.", "Electrons, at a point near k = (0.46, 0, 0.24): the conductivity mass is 5.9, and α uses ⟨√m⟩² = 6.4. Summed over the polar modes, α is 5.79, and with a mean phonon of 62 meV the length √(ħ/2mω) is 3.1 Å. The polaron is bound by 400 meV, and its mass is 64. With the band's anisotropy, the coupling adds to the polaron's mass, to first order, as α = 7.47 would in a round band. By direction and band, the masses run from about 2.6 to 20 or more, so one mass stands for them only roughly. The polaron's binding and mass count as no value, since so strongly coupled a carrier may well trap itself and hop, which a large polaron's model doesn't describe. At Γ the conduction bands are within 0.02 eV of this edge, which a parabola with that conductivity mass wouldn't be, so the electrons' values are rough.", "Holes, at Γ: the conductivity mass is 1.9, and α uses ⟨√m⟩² = 1.9. Summed over the polar modes, α is 3.19, and with a mean phonon of 61 meV the length √(ħ/2mω) is 5.7 Å. The polaron is bound by 205 meV, and its mass is 4.0. So heavy a carrier, with so short a length, may really be a small polaron, which this model doesn't describe. Another valley at a point near k = (0.5, 0.5, 0), 0.09 eV further from the gap, is left out. By another interpolation of the bands, summed over the whole zone with any other valleys, the conductivity mass is about 2.2 instead, so the polaron's mass counts as no value.", "Each band within 0.12 eV of an edge is calculated out to 0.4 Å⁻¹ from it, and interpolated smoothly between the calculated directions. The conductivity mass is from the carriers' mean squared speed in those bands, by Boltzmann's weights. Their kT is set to two fifths of the phonons' energy, so that a parabolic band's current would be carried at that energy.", "For the coupling and the range of masses, a band is taken as a parabola in each direction, which understates α and the polaron's mass where it flattens further out. Where it doesn't reach the phonons' energy, the parabola is fitted where it comes nearest to that, and is rough. In the coupling, a split-off band counts by its Boltzmann factor at 300 K, or is left out if it's over 0.04 eV away and flat in some direction. A polaron's mass is the conductivity mass times the factor that Feynman's whole solution gives for the ellipsoid that best fits its band."]}, "run_times": {"this_property": ["r²SCAN DFPT Γ-point phonons, permittivity and Born charges with their ground state (22 atoms, 54 k-points, further k-points of its own for the field's response): 43 s on 16 vCPUs (Intel Xeon).", "r²SCAN single point with band energies, 2 runs (22 atoms, 54 k-points): 7 s (bands at 56 k-points) and 14 s (bands at 197 k-points) on 16 vCPUs (AMD EPYC).", "r²SCAN single point with band energies, 4 runs (22 atoms, 54 k-points): from 12 s (bands at 1 k-point) to 22 s (bands at 25 k-points) on 4 vCPUs (AMD EPYC), summing to 73 s.", "Together these used 22 vCPU-minutes."]}}